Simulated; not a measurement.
{"formula": "ScMgPtAg", "space_group": "F-43m", "property": "optical response and colour of a metal", "method": {"name": "r²SCAN", "program": "dft", "known_error": "In our tests on 21 metals, its reflectance near 633 nm missed the measured one by 4 percentage points in the median, but by 19 to 28 in copper, TiN and AuAl₂, and in an earlier test by 38 in VN."}, "notes": ["The spectrum is that of independent particles, without local fields or spin–orbit coupling. The free electrons' damping isn't calculated, but taken as 0.1 eV. The transitions between bands are smeared by 0.1 eV, and their lifetimes, which would smooth peaks and dips, are left out.", "A reflectance is a flat surface's at normal incidence, and the colour is that of its mirror reflection in daylight. They and ε are means over polarisations. The film is free-standing and has that mean ε, and the sunlight is AM1.5G. The sphere is far smaller than the wavelength, and a value for a range is a mean over photon energy.", "r²SCAN puts the filled d bands of Ag too high, so any transitions from them begin too low, in a true metal by some tenths of an eV.", "The lowest plasmon is taken as the first energy at which ε₁ rises through zero with an ε₂ under 2, or under 5 if that zero is sharp. The strongest peak of energy loss can lie far higher. Over 8 eV ε₁ often grazes zero, so the plasmon can be many eV wide, and another zero could have counted. Its energy hasn't been tested against measurement."], "structure": {"cell": {"a": 6.553}, "sites": [["Sc", "4a", 0, 0, 0], ["Mg", "4b", 0.5, 0.5, 0.5], ["Pt", "4c", 0.25, 0.25, 0.25], ["Ag", "4d", 0.75, 0.75, 0.75]], "relaxed_in": "r²SCAN", "starting_structure": "a calculated one from the Open Quantum Materials Database"}, "values": {"unscreened_plasma_energy_of_free_electrons_eV": 6.04, "lowest_plasmon_eV": 11.73, "interband_onset_eV": null, "reflectance_percent": {"450 nm": 42, "550 nm": 45, "633 nm": 53, "650 nm": 56}, "permittivity_at_633_nm": {"ε1": -4.3, "ε2": 7.9}, "interband_ε2": {"0.5 eV": 60, "0.75 eV": 57, "1 eV": 24, "1.25 eV": 11, "1.5 eV": 7.2, "2 eV": 7.9, "3 eV": 7.9, "5 eV": 6.3}, "plasmonic_quality_−ε1/ε2_at_633_nm": 0.54, "colour_CIELAB": {"L*": 74, "a*": 5, "b*": 5, "C*": 8}, "sunlight_absorbed_by_an_opaque_piece_percent": 33, "daylight_through_a_10_nm_film_percent": 45, "absorption_of_a_small_sphere_in_water_um2_per_um3": {"400 to 700 nm": 29, "700 to 1350 nm": 4.6}, "mean_interband_ε2_from_800_to_2500_nm": 31}, "ground_state": {"method": "r²SCAN", "program": "dft", "energy_above_hull_meV_per_atom": 41, "magnetic_order": "none"}, "notes_on_the_results": {"notes": ["The mean ε₁ first rises through zero at 3.09 eV, but with an ε₂ of 7.9 that is too damped to count as a plasmon. The lowest zero that is sharp, or has little loss, is the plasmon at 11.73 eV.", "Up to 8 eV, the mean ε₂ of the transitions between bands has local peaks of 8.9 at 3.5 eV and 12 at 5.6 eV. It is already over 1 at 0.3 eV, the lowest energy that is looked at, so no onset is given. A clear window, in which it stays under 1 just above the plasmon, is looked for only where the plasmon lies under 5 eV.", "Between 0.5 and 5 eV, a small sphere of it in water absorbs with its most prominent peak at 4.36 eV, where its cross-section for each volume is 65 μm² per μm³ and ε is −0.55 + 5.6i. The sphere's plasmon needs ε₁ near −3.5 and a small ε₂."]}, "run_times": {"this_property": ["r²SCAN single point with independent-particle optics (4 atoms, 1,024 k-points, 62 bands, k·p interpolation between the k-points): 24 s on 4 vCPUs (AMD EPYC)."]}}